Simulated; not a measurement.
{"formula": "Ti2FeIr2CuIn2", "space_group": "P-4m2", "property": "magnetic ordering temperature, exchange couplings and magnons", "method": {"name": "r²SCAN linear response, with a classical Monte Carlo", "program": "The DFT code and UppASD 6.0.2"}, "notes": ["The spins are turned slightly, with all the electrons free to relax, and the energy is mapped on E = −Σ J e·e over pairs of unit vectors, so a positive J favours parallel spins.", "The Curie–Weiss temperature is much rougher than an ordering temperature, and can have the wrong sign where couplings compete.", "A coupling's neighbours are the number of such pairs that an atom of its first site has, on average.", "An element's sites are numbered as they come in the structure.", "The values leave out spin–orbit coupling.", "The remaining notes are on the crystal's structure and ground state.", "r²SCAN puts the magnetic metals Cr, Fe and Co too low in energy beside many of their compounds, so one that has been made can seem unstable, most of all where that element is among its competing phases.", "r²SCAN can give a metal moments that are too large, or that the real one lacks, and can choose the wrong order."], "caution": "Some of these results are doubtful; see the notes after them.", "structure": {"cell": {"a": 4.418, "c": 6.306}, "sites": [["Ti", "2g", 0, 0.5, 0.2423], ["Fe", "1a", 0, 0, 0], ["Ir", "1b", 0.5, 0.5, 0], ["Ir", "1d", 0, 0, 0.5], ["Cu", "1c", 0.5, 0.5, 0.5], ["In", "2g", 0, 0.5, 0.7475]], "relaxed_in": "r²SCAN", "starting_structure": "a calculated one from the Open Quantum Materials Database"}, "values": {"neel_temperature_K": 617, "mean_field_temperature_K": 811, "curie_weiss_temperature_K": 73, "model_keeps_the_order": true, "magnon_bandwidth_meV": 353, "fastest_magnon_speed_km_per_s": 70, "mean_spins_with_what_they_induce_μB": {"Fe": 1.9}, "chief_couplings": [{"pair": "Fe–Fe", "distance_Å": 4.42, "neighbours": 4, "spins": "opposed", "J_meV": -21.9}, {"pair": "Fe–Fe", "distance_Å": 6.25, "neighbours": 4, "spins": "parallel", "J_meV": 22.0}, {"pair": "Fe–Fe", "distance_Å": 6.31, "neighbours": 2, "spins": "parallel", "J_meV": 17.5}, {"pair": "Fe–Fe", "distance_Å": 7.7, "neighbours": 8, "spins": "opposed", "J_meV": -1.7}, {"pair": "Fe–Fe", "distance_Å": 8.88, "neighbours": 8, "spins": "parallel", "J_meV": -0.6}, {"pair": "Fe–Fe", "distance_Å": 9.88, "neighbours": 8, "spins": "opposed", "J_meV": 0.6}]}, "ground_state": {"method": "r²SCAN", "program": "dft", "energy_above_hull_meV_per_atom": 94, "magnetic_order": "antiferromagnetic"}, "notes_on_the_results": {"notes": ["In this calculation it is a metal. The moment on Ir2 (0.11 μB) counts as induced, and not as a spin. Induced moments are by Hirshfeld's partitioning.", "All of one atom's couplings add up to: Fe +210 meV. In such a sum each counts as positive where it favours this order. The model fades them out between 12 and 24 Å, and each sum is of the faded ones, though the chief couplings are given whole. In the model, parallel spins lie 95 meV per spin above this order, with the structure held.", "In the model this order is stable against every small turn, so no spiral, canting or other order lies lower.", "The magnons are from linear spin-wave theory without anisotropy. The higher magnons would be broadened by the electrons' spin flips.", "The response is on a k-mesh of 384 points, with a smearing of 0.1 eV.", "A metal's distant couplings converge slowly. In our test on 142 metals of up to 16 atoms, by the force theorem, a k-mesh 1.5 times as fine, with the couplings faded out by 36 Å, changed the mean-field temperature by a median 1%. It changed those stiffnesses and magnon speeds that we would give as values by a median 3%, and one in ten by over 14%, and it reversed the order's stability against small turns in 9 of the metals."]}, "run_times": {"this_property": ["r²SCAN single point (16 atoms, 54 k-points, spin-polarised, light settings): 31 s on 4 vCPUs (Intel Xeon).", "r²SCAN single point with exchange couplings (16 atoms, 384 k-points, spin-polarised): 6.9 min on 16 vCPUs (Intel Xeon).", "UppASD, classical Heisenberg Monte Carlo temperature scan with the model's ground state and spin waves (2 spins and 486 couplings per cell, supercells of some thousands of spins): 5.3 min on 2 vCPUs (AMD EPYC).", "Together these used 2.1 vCPU-hours."]}}